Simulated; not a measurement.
{"series": "one dangling bond's passivants (at H107, a dangling bond on Ge, backed by two Si and one Ge) in a stack of SiO₂ on relaxed Si₀.₂₅Ge₀.₇₅(001), by the passivant", "what_changes": "the passivant", "about": "These values are gathered from the members' own records, and the series may have further members that aren't given here. A pair of members is compared in the methods that have both. The methods disagree on it if two put it in opposite orders, each by more than any stated margin, and it's otherwise too close to tell if one is within that margin. Signs are counted likewise. A percentage is null where the mean size is within the margin. Agreement between methods doesn't show that they're right.", "quantities": [{"quantity": "the energy that passivation takes up, in eV, with atoms exchanged with their elements and the Fermi level at mid-gap in Si₀.₂₅Ge₀.₇₅", "methods_and_checks": ["Plane-wave PAW DFT, with waves that fade out about a cutoff of 510 eV and end at 561, the one k-point (¼, ¼, ¼) and 0.01 eV of Gaussian smearing. The meta-GGA r²SCAN and the screened hybrid HSE06 each relaxed all the atoms, at a fixed lattice. The learned potential PET-MAD proposed the forms. Each defect is in its lowest held charge, and a group such as OH is whole unless a note says otherwise. A layer's band edges are calculated apart, in the same functional on a k-mesh, and lined up by the potential at its inner atoms. They are the bulk material's, and lack a thin layer's confinement, though a monolayer's are those of the lone sheet. A crystal's have r²SCAN's shift from spin–orbit coupling, which nothing else has, and a glass's lie in the tails of its bands. Against 10 measured activation energies of H₂'s reaction with dangling bonds and of the H's loss, with zero-point terms, HSE06 was 0.35 eV off on average (16% of their size). That missed our marks, but beat predicting no change between like cases. The others' mean misses were: HISS 0.36 eV (17%), r²SCAN 0.39 eV (18%). At the Si and Ge of a channel, its barriers counted from H₂ in the gas were on average 0.33 eV too low (21%), and its energies to free an H atom 0.48 eV too high (18%). Some of the measured barriers count from H₂ dissolved in the oxide, which could move that first error by 0.1 eV (6%) either way. Those are all in Si, SiGe, SiC or SiO₂, and no other material's, passivant's or step's energy was checked. r²SCAN's anharmonic X–H stretches were on average 2.6% from 12 measured ones, some of them on free surfaces. That failed our check, as it did no better between like cases than predicting no change. Against 10 measured levels of dangling bonds at Si and SiC under SiO₂, HSE06 was 0.58 eV off on average (28% of the gap). That failed our check, as it did no better between like cases than predicting no change. On Si its +1/0 levels were on average 0.31 eV too low (28%), and its 0/−1 levels 0.13 eV too high (12%). On SiC those of a C adatom over a second-layer C, which may not be the measured centre, were 2.01 eV too high (62%). Against 46 measured levels of main-group defects in bulk crystals, placed in the middle of such stacks' channels, HSE06 gave a value for 43, and was 0.13 eV off on average (7% of the gap). That missed our marks, but beat predicting no change between like cases. Against 24 measured levels of transition metals placed likewise, HSE06 was 0.18 eV off on average (13% of the gap). That passed our check. Against 9 measured levels in insulators, which are less surely assigned, HSE06 gave a value for 7, and was 0.54 eV off on average (8% of the insulator's calculated gap), mostly too low. That missed our marks, but beat predicting no change between like cases. Against 36 measured valence offsets at insulators, HSE06 was 0.73 eV off on average (36% of their size), mostly too low. That missed our marks, but beat predicting no change between like cases. HSE06's isotropic hyperfine couplings were a median of 22% from 9 measured ones. That missed our marks, but beat predicting no change between like cases. For SiO₂ on relaxed Si₀.₂₅Ge₀.₇₅(001), the HSE06 barrier for electrons from Si₀.₂₅Ge₀.₇₅ into amorphous SiO₂, as a mean over its interfaces, is 0.81 eV (26%) under one laboratory's measurement. On SiO₂ on relaxed Si₀.₂₅Ge₀.₇₅(001): The alloy's order has two planes of pure Ge and two of half Ge in turn, which a trend with depth will follow."], "members": [{"member": "B in place of the Ge", "HSE06": 0.58, "HISS": 0.65, "r²SCAN": 0.57}, {"member": "Cl", "note": "The stack was built round an H atom at this site, so a larger passivant may have less room than one that was there as the insulator grew.", "HSE06": -1.59, "HISS": -1.76, "r²SCAN": -1.77}, {"member": "F", "note": "The stack was built round an H atom at this site, so a larger passivant may have less room than one that was there as the insulator grew.", "HSE06": -3.78, "HISS": -4.02, "r²SCAN": -3.9}, {"member": "H", "HSE06": -0.79, "HISS": -0.89, "r²SCAN": -0.77}, {"member": "N in place of the Ge", "note": "With the passivant: In HSE06's charge +2 and +1 every held start rebonded, so that the defect left the site at which it was made, or spread into the glass. A level to a charge that stayed includes that rearrangement, which needn't be undone when the carrier returns.", "HSE06": -0.47, "HISS": -0.4, "r²SCAN": -0.57}, {"member": "NH₂", "note": "The stack was built round an H atom at this site, so a larger passivant may have less room than one that was there as the insulator grew. In HSE06 the passivant isn't only a cap, as it also bonds to other atoms: in charge 0, Si117. Such a charge's energies aren't those of one bond.", "HSE06": -1.22, "HISS": -1.4, "r²SCAN": -1.24}, {"member": "OH", "note": "The stack was built round an H atom at this site, so a larger passivant may have less room than one that was there as the insulator grew.", "HSE06": -3.09, "HISS": -3.34, "r²SCAN": -3.16}, {"member": "P in place of the Ge", "HSE06": -1.06, "HISS": -1.08, "r²SCAN": -1.02}, {"member": "SH", "note": "The stack was built round an H atom at this site, so a larger passivant may have less room than one that was there as the insulator grew.", "HSE06": -0.62, "HISS": -0.82, "r²SCAN": -0.68}], "agreement": {"margin": 0.05, "all methods": {"on_each_member's_sign": {"agree": 9, "disagree": 0}, "on_each_pair's_order": {"agree": 36, "disagree": 0}}, "HISS against HSE06": {"on_each_member's_sign": {"agree": 9, "disagree": 0}, "on_each_pair's_order": {"agree": 36, "disagree": 0}, "mean_difference": -0.113, "mean_absolute_difference_as_percent_of_the_mean_size": 9.8, "mean_absolute_difference_in_changes_between_members_as_percent_of_their_mean_size": 9.6}, "r²SCAN against HSE06": {"on_each_member's_sign": {"agree": 9, "disagree": 0}, "on_each_pair's_order": {"agree": 36, "disagree": 0}, "mean_difference": -0.0556, "mean_absolute_difference_as_percent_of_the_mean_size": 4.7, "mean_absolute_difference_in_changes_between_members_as_percent_of_their_mean_size": 5.5}}}, {"quantity": "the level 0/−1 with the passivant, in eV over the valence edge of Si₀.₂₅Ge₀.₇₅", "methods_and_checks": ["Plane-wave PAW DFT, with waves that fade out about a cutoff of 510 eV and end at 561, the one k-point (¼, ¼, ¼) and 0.01 eV of Gaussian smearing. The meta-GGA r²SCAN and the screened hybrid HSE06 each relaxed all the atoms, at a fixed lattice. The learned potential PET-MAD proposed the forms. Each defect is in its lowest held charge, and a group such as OH is whole unless a note says otherwise. A layer's band edges are calculated apart, in the same functional on a k-mesh, and lined up by the potential at its inner atoms. They are the bulk material's, and lack a thin layer's confinement, though a monolayer's are those of the lone sheet. A crystal's have r²SCAN's shift from spin–orbit coupling, which nothing else has, and a glass's lie in the tails of its bands. Against 10 measured activation energies of H₂'s reaction with dangling bonds and of the H's loss, with zero-point terms, HSE06 was 0.35 eV off on average (16% of their size). That missed our marks, but beat predicting no change between like cases. The others' mean misses were: HISS 0.36 eV (17%), r²SCAN 0.39 eV (18%). At the Si and Ge of a channel, its barriers counted from H₂ in the gas were on average 0.33 eV too low (21%), and its energies to free an H atom 0.48 eV too high (18%). Some of the measured barriers count from H₂ dissolved in the oxide, which could move that first error by 0.1 eV (6%) either way. Those are all in Si, SiGe, SiC or SiO₂, and no other material's, passivant's or step's energy was checked. r²SCAN's anharmonic X–H stretches were on average 2.6% from 12 measured ones, some of them on free surfaces. That failed our check, as it did no better between like cases than predicting no change. Against 10 measured levels of dangling bonds at Si and SiC under SiO₂, HSE06 was 0.58 eV off on average (28% of the gap). That failed our check, as it did no better between like cases than predicting no change. On Si its +1/0 levels were on average 0.31 eV too low (28%), and its 0/−1 levels 0.13 eV too high (12%). On SiC those of a C adatom over a second-layer C, which may not be the measured centre, were 2.01 eV too high (62%). Against 46 measured levels of main-group defects in bulk crystals, placed in the middle of such stacks' channels, HSE06 gave a value for 43, and was 0.13 eV off on average (7% of the gap). That missed our marks, but beat predicting no change between like cases. Against 24 measured levels of transition metals placed likewise, HSE06 was 0.18 eV off on average (13% of the gap). That passed our check. Against 9 measured levels in insulators, which are less surely assigned, HSE06 gave a value for 7, and was 0.54 eV off on average (8% of the insulator's calculated gap), mostly too low. That missed our marks, but beat predicting no change between like cases. Against 36 measured valence offsets at insulators, HSE06 was 0.73 eV off on average (36% of their size), mostly too low. That missed our marks, but beat predicting no change between like cases. HSE06's isotropic hyperfine couplings were a median of 22% from 9 measured ones. That missed our marks, but beat predicting no change between like cases. For SiO₂ on relaxed Si₀.₂₅Ge₀.₇₅(001), the HSE06 barrier for electrons from Si₀.₂₅Ge₀.₇₅ into amorphous SiO₂, as a mean over its interfaces, is 0.81 eV (26%) under one laboratory's measurement. On SiO₂ on relaxed Si₀.₂₅Ge₀.₇₅(001): The alloy's order has two planes of pure Ge and two of half Ge in turn, which a trend with depth will follow."], "members": [{"member": "B in place of the Ge", "HSE06": 0.69, "HISS": 0.91, "TASK": 0.61, "r²SCAN": 0.41}, {"member": "N in place of the Ge", "note": "In HSE06 these two charges are never the lowest together. With the passivant: In HSE06's charge +2 and +1 every held start rebonded, so that the defect left the site at which it was made, or spread into the glass. A level to a charge that stayed includes that rearrangement, which needn't be undone when the carrier returns.", "HSE06": 1.01, "HISS": 1.21, "TASK": 0.81, "r²SCAN": 0.71}], "agreement": {"margin": 0.05, "HISS against HSE06": {"on_each_member's_sign": {"agree": 2, "disagree": 0}, "on_each_pair's_order": {"agree": 1, "disagree": 0}, "mean_difference": 0.21, "mean_absolute_difference_as_percent_of_the_mean_size": 24.7, "mean_absolute_difference_in_changes_between_members_as_percent_of_their_mean_size": 6.3}, "TASK against HSE06": {"on_each_member's_sign": {"agree": 2, "disagree": 0}, "on_each_pair's_order": {"agree": 1, "disagree": 0}, "mean_difference": -0.14, "mean_absolute_difference_as_percent_of_the_mean_size": 16.5, "mean_absolute_difference_in_changes_between_members_as_percent_of_their_mean_size": 37.5}, "r²SCAN against HSE06": {"on_each_member's_sign": {"agree": 2, "disagree": 0}, "on_each_pair's_order": {"agree": 1, "disagree": 0}, "mean_difference": -0.29, "mean_absolute_difference_as_percent_of_the_mean_size": 34.1, "mean_absolute_difference_in_changes_between_members_as_percent_of_their_mean_size": 6.3}}}, {"quantity": "the binding energy against the free atoms or radicals, in eV, with the Fermi level at mid-gap in Si₀.₂₅Ge₀.₇₅", "methods_and_checks": ["Plane-wave PAW DFT, with waves that fade out about a cutoff of 510 eV and end at 561, the one k-point (¼, ¼, ¼) and 0.01 eV of Gaussian smearing. The meta-GGA r²SCAN and the screened hybrid HSE06 each relaxed all the atoms, at a fixed lattice. The learned potential PET-MAD proposed the forms. Each defect is in its lowest held charge, and a group such as OH is whole unless a note says otherwise. A layer's band edges are calculated apart, in the same functional on a k-mesh, and lined up by the potential at its inner atoms. They are the bulk material's, and lack a thin layer's confinement, though a monolayer's are those of the lone sheet. A crystal's have r²SCAN's shift from spin–orbit coupling, which nothing else has, and a glass's lie in the tails of its bands. Against 10 measured activation energies of H₂'s reaction with dangling bonds and of the H's loss, with zero-point terms, HSE06 was 0.35 eV off on average (16% of their size). That missed our marks, but beat predicting no change between like cases. The others' mean misses were: HISS 0.36 eV (17%), r²SCAN 0.39 eV (18%). At the Si and Ge of a channel, its barriers counted from H₂ in the gas were on average 0.33 eV too low (21%), and its energies to free an H atom 0.48 eV too high (18%). Some of the measured barriers count from H₂ dissolved in the oxide, which could move that first error by 0.1 eV (6%) either way. Those are all in Si, SiGe, SiC or SiO₂, and no other material's, passivant's or step's energy was checked. r²SCAN's anharmonic X–H stretches were on average 2.6% from 12 measured ones, some of them on free surfaces. That failed our check, as it did no better between like cases than predicting no change. Against 10 measured levels of dangling bonds at Si and SiC under SiO₂, HSE06 was 0.58 eV off on average (28% of the gap). That failed our check, as it did no better between like cases than predicting no change. On Si its +1/0 levels were on average 0.31 eV too low (28%), and its 0/−1 levels 0.13 eV too high (12%). On SiC those of a C adatom over a second-layer C, which may not be the measured centre, were 2.01 eV too high (62%). Against 46 measured levels of main-group defects in bulk crystals, placed in the middle of such stacks' channels, HSE06 gave a value for 43, and was 0.13 eV off on average (7% of the gap). That missed our marks, but beat predicting no change between like cases. Against 24 measured levels of transition metals placed likewise, HSE06 was 0.18 eV off on average (13% of the gap). That passed our check. Against 9 measured levels in insulators, which are less surely assigned, HSE06 gave a value for 7, and was 0.54 eV off on average (8% of the insulator's calculated gap), mostly too low. That missed our marks, but beat predicting no change between like cases. Against 36 measured valence offsets at insulators, HSE06 was 0.73 eV off on average (36% of their size), mostly too low. That missed our marks, but beat predicting no change between like cases. HSE06's isotropic hyperfine couplings were a median of 22% from 9 measured ones. That missed our marks, but beat predicting no change between like cases. For SiO₂ on relaxed Si₀.₂₅Ge₀.₇₅(001), the HSE06 barrier for electrons from Si₀.₂₅Ge₀.₇₅ into amorphous SiO₂, as a mean over its interfaces, is 0.81 eV (26%) under one laboratory's measurement. On SiO₂ on relaxed Si₀.₂₅Ge₀.₇₅(001): The alloy's order has two planes of pure Ge and two of half Ge in turn, which a trend with depth will follow."], "members": [{"member": "Cl", "note": "The stack was built round an H atom at this site, so a larger passivant may have less room than one that was there as the insulator grew.", "HSE06": 2.89, "HISS": 2.96, "r²SCAN": 3.07}, {"member": "F", "note": "The stack was built round an H atom at this site, so a larger passivant may have less room than one that was there as the insulator grew.", "HSE06": 4.56, "HISS": 4.66, "r²SCAN": 4.75}, {"member": "H", "HSE06": 3.06, "HISS": 3.16, "r²SCAN": 3.1}, {"member": "NH₂", "note": "The stack was built round an H atom at this site, so a larger passivant may have less room than one that was there as the insulator grew. In HSE06 the passivant isn't only a cap, as it also bonds to other atoms: in charge 0, Si117. Such a charge's energies aren't those of one bond.", "HSE06": 2.7, "HISS": 2.75, "r²SCAN": 2.73}, {"member": "OH", "note": "The stack was built round an H atom at this site, so a larger passivant may have less room than one that was there as the insulator grew.", "HSE06": 3.48, "HISS": 3.57, "r²SCAN": 3.61}, {"member": "SH", "note": "The stack was built round an H atom at this site, so a larger passivant may have less room than one that was there as the insulator grew.", "HSE06": 1.97, "HISS": 2.05, "r²SCAN": 2.12}], "agreement": {"margin": 0.05, "all methods": {"on_each_member's_sign": {"agree": 6, "disagree": 0}, "on_each_pair's_order": {"agree": 14, "disagree": 0, "too_close_to_tell": 1}}, "HISS against HSE06": {"on_each_member's_sign": {"agree": 6, "disagree": 0}, "on_each_pair's_order": {"agree": 15, "disagree": 0}, "mean_difference": 0.0817, "mean_absolute_difference_as_percent_of_the_mean_size": 2.6, "mean_absolute_difference_in_changes_between_members_as_percent_of_their_mean_size": 2.3}, "r²SCAN against HSE06": {"on_each_member's_sign": {"agree": 6, "disagree": 0}, "on_each_pair's_order": {"agree": 14, "disagree": 0, "too_close_to_tell": 1}, "mean_difference": 0.12, "mean_absolute_difference_as_percent_of_the_mean_size": 3.9, "mean_absolute_difference_in_changes_between_members_as_percent_of_their_mean_size": 8.0}}}]}